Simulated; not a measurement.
{"formula": "Na3LiH4", "space_group": "Cmmm", "property": "effective masses", "method": {"name": "r²SCAN without spin–orbit coupling or phonons, as the bare bands' conductivity masses, averaged over each edge's carriers at 300 K", "program": "The DFT code and BoltzTraP2 26.3.1", "known_error": "In our tests against HSE06 with spin–orbit coupling, r²SCAN's mean masses were 8% off for the electrons of 12 semiconductors and 13% off for the holes of nine, which were mostly too light."}, "notes": ["A carrier's mass is the harmonic mean over directions.", "The distance to the next band is the least at one k-point, among the states within 0.1 eV of the edge.", "Coordinates of k are in the reciprocal axes of the conventional cell.", "The remaining notes are on the crystal's structure and ground state.", "The gap in r²SCAN is typically 20 to 30% too narrow, by our tests."], "values": {"electron_mass_mₑ": 0.65, "electron_masses_by_direction_mₑ": {"along a": 0.41, "along b": 0.76, "along c": 1.1}, "electron_density_of_states_mass_mₑ": 0.77, "effective_density_of_conduction_states_at_300_K_per_cm3": 1.7e+19, "conduction_bottom_at": "Γ", "distance_to_the_next_conduction_band_eV": 0.25, "hole_mass_mₑ": 1.2, "hole_masses_by_direction_mₑ": {"along c": 0.85, "along a": 0.96, "along b": 3.2}, "hole_density_of_states_mass_mₑ": 1.5, "effective_density_of_valence_states_at_300_K_per_cm3": 4.4e+19, "valence_top_at": "zone-boundary point k = (0, 0, 0.5)", "distance_to_the_next_valence_band_eV": 0.18}, "structure": {"cell": {"a": 6.557, "b": 9.249, "c": 3.278}, "sites": [["Na", "2a", 0, 0, 0], ["Na", "4f", 0.25, 0.25, 0.5], ["Li", "2b", 0.5, 0, 0], ["H", "4h", 0.2661, 0, 0.5], ["H", "4i", 0, 0.26, 0]], "relaxed_in": "r²SCAN", "starting_structure": "a calculated one from the Alexandria database"}, "ground_state": {"method": "r²SCAN", "program": "dft", "energy_above_hull_meV_per_atom": 34, "magnetic_order": "none"}, "run_times": {"this_property": ["r²SCAN single point with band energies, 3 runs (8 atoms, 96 k-points): from 7 s (bands at 279 k-points) to 12 s (bands at 254 k-points) on 4 vCPUs (Intel Xeon), summing to 29 s.", "r²SCAN single point with band energies, 2 runs (8 atoms, 96 k-points, bands at 320 k-points): 4 to 6 s each on 16 vCPUs (Intel Xeon).", "BoltzTraP2, band interpolation and Boltzmann transport (8 atoms, 5 bands, 593 irreducible k-points): 9 s on 4 vCPUs (AMD EPYC).", "Together these used 5.2 vCPU-minutes."]}}